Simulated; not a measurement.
{"title": "HF breaking the Si–O back bond of (*O)₃SiF, with H₂O as the proton's relay, on bare α-quartz SiO₂(0001), closed by siloxane bridges (after 1 HF)", "sort": "cleavage of a back bond", "process": "chemical etching, by neutral molecules or atoms in a vacuum, with no ions, light or solvent", "equation": "(*O)₃SiF + HF(g) + H₂O(g) → (*O)₂SiF₂ + *OH + H₂O(g)", "notation": "A star marks an atom that is bound to the rest of the solid, a dot a dangling bond, and (g) one molecule or atom in the gas.", "surface": "bare α-quartz SiO₂(0001), closed by siloxane bridges. The surface had already been through (*O)₄Si + HF(g) → (*O)₃SiF + *OH. Each earlier step gave the lowest such product that a search found, whatever its barrier.", "molecules": ["HF, hydrogen fluoride", "H₂O, water"], "series": [{"series": "A molecule breaks one of a surface atom's bonds (the etchant: HF; the surface: bare α-quartz SiO₂(0001), closed by siloxane bridges; the site: 1; the bond: to *O (a back bond); the atom's end groups: F; the atom's bonds to the solid: 3; the earlier steps: 1 × HF)", "what_changes": "the proton's relay", "here": "H₂O"}, {"series": "A molecule breaks one of a surface atom's bonds (the etchant: HF; the proton's relay: H₂O; the surface: bare α-quartz SiO₂(0001), closed by siloxane bridges; the site: 1; the atom's end groups at first: none; the kind of bond: one to the solid; the earlier steps' gas: HF)", "what_changes": "the number of earlier steps on that atom", "here": "1, (*O)₃SiF, bond to *O (a back bond)"}], "method": {"slab": "The slab was cut from the bulk crystal, with five planes of Si. Its lowest layers are held at the bulk's places, and their cut bonds are capped with OH. Its top was annealed with the learned potential PET-MAD-S 1.6, and r²SCAN+rVV10 then chose among several forms. For this record DFT relaxed all but the 56 held atoms of the slab's 128 (Si₃₅H₁₅O₇₇F), in a periodic cell of 12.88 by 12.88 Å at 120° (1.44 nm²) that is 25 Å high. The cell's sides and the held atoms' places were set beforehand, with our DFT code, another plane-wave PAW code.", "dft": "Plane-wave PAW DFT in VASP 6.6.1, with a cutoff of 500 eV, the Γ point alone, Gaussian smearing of 0.01 eV and a dipole correction. Each gas is one molecule in a box, at the same cutoff. The PAW datasets are VASP's F_GW_new, H_GW, O_GW_new and Si, whose projectors are applied in real space on slabs. Structures were converged on r²SCAN+rVV10's own forces, to 0.03 eV/Å unless a doubt says otherwise, by our optimiser, in which a learned potential only chooses the next point. Each energy is then a single point from a fresh start, with its total moment held at a whole number. Where a closed shell on a slab had orbitals that polarise easily, or a narrow gap, a start with opposed moments was tried too, and a triplet if that won, if the gap was narrow or, in r²SCAN+rVV10, if one atom had filled and empty levels close together. A molecule with a small gap was tried at other total moments. Other methods began from r²SCAN+rVV10's moments, and on a slab kept an open shell's total. The lowest state is given, and that search can miss a lower one. The values in HSE06-D3(BJ), rev-vdW-DF2 and RPBE are such single points on r²SCAN+rVV10's structures, and not those methods' own minima or saddles. RPBE has no dispersion term, so can put a state that dispersion binds, as it does a large adsorbed molecule, far too high. Short launches in RPBE start each run, seed its spins, and print the charges of r²SCAN+rVV10's orbitals, which they then hold still. Their energies and forces, of which VASP can warn, aren't used. HSE06's exact exchange is on VASP's coarser grid (PRECFOCK = Fast), which by an estimate puts about 1% of such cases off by 0.02 to 0.05 eV, or over 10% of a small value.", "search": "Paths were searched with the potential PET-MAD (PET-MAD-S 1.6, learned from r²SCAN without spin), with D3(BJ) added. From 3 choices of reacting atoms it relaxed 179 poses with the bonds half made, tried to climb from 26 of them to saddles, and drove the bonds from 16 other starts, and found 27 paths, repeats included. 9 of the lowest paths were then tried in DFT. The record gives one that runs downhill from the gas if there is one, and otherwise the lowest, preferring those without side reactions. Each saddle has a negative curvature in DFT, and was followed down on both sides. A lower path, or another reaction altogether, may exist. Any barrier between the gas and the path's start wasn't searched for in DFT. Beside those counts, a second search from 40 new starts, with another learned potential, offered DFT two further paths. The path that is given came from it. The lowest product was also sought by a second search, from new starts. Adsorbed forms were then sought again, by 236 relaxations on PET-MAD, this time also keeping those in which a proton passes to a base. DFT relaxed none of the new forms.", "clusters": "A value “on a cluster” is the slab's in HSE06-D3(BJ), plus the named method's less HSE06-D3(BJ)'s on H8F2O4Si2, which is cut from each structure around the reacting atoms, with H on its 5 cut bonds. A gas is its own cluster. Those runs are PySCF's, all-electron and scalar-relativistic (X2C), with density fitting and no counterpoise correction. The functionals are in x2c-TZVPPall with added diffuse functions, and the VV10 and rVV10 terms are evaluated on densities that were converged without them. CCSD(T) is on restricted Hartree–Fock orbitals in x2c-TZVPPall, with a frozen core, and without the empty natural orbitals that MP2 and HSE06 hardly fill. MP2 adds those orbitals and the step to x2c-QZVPPall with diffuse functions, without extrapolating. Whatever the cluster leaves out, such as most of a molecule's binding by dispersion, stays the hybrid's. As a test of the cut, the change from r²SCAN+rVV10 to HSE06-D3(BJ) in the barrier differs by 0.03 eV between cluster and slab, or 5% of that value. In six steps of deposition, ωB97M-V's values on a cluster lay a mean 0.07 eV (6%) from its values on the whole slab in our DFT code, mostly binding more, and 0.19 eV (25%) for one adsorption.", "zero_point_terms": "They are harmonic, from the vibrations of 11 atoms at and around the reacting bonds, with all the others held. DFT's are from central differences of 0.03 Å, which soften the turning of an X–H, so that a free H₂'s or HF's reads up to about 200i cm⁻¹. "}, "known_errors": ["Where 17 saddles from the same search were set against experiments, mostly for small molecules on silicon and metals, r²SCAN+rVV10's energy from the gas was off by 0.38 eV on average (70% of their mean size), and too low in 16. Against seven measured activation energies of eliminations from silanes, halodisilanes and germanes in the gas, r²SCAN+rVV10 with zero-point terms was off by 0.18 eV on average (8%), and missed our mark on the changes between like reactions (0.28 eV off, or about 100% of their mean size). On those molecules ωB97M-V (7%) and CCSD(T) (5%) met our marks. The highest step of one atom's removal didn't predict the measured activation energies of eight whole etches of Si and SiO₂, and missed our mark. Three of those, all by halogens or their atoms, had a stage for which no path to a stable product was found, and the other five were off by 0.8 eV on average (about 80%). These checks, and any counts of repeated searches, are from calculations in our DFT code, another code. The quickest 26 of 28 steps that were searched afresh in both codes had the same sort of outcome, though in one a search found only a part of the path. Their r²SCAN+rVV10 barriers and other energies differed by a mean 0.018 eV (under 2%), and by at most 0.05 eV but for two reaction energies (0.13 and 0.28 eV), whose searches probably found different products. The other 2 weren't compared.", "In a random 44 steps with a whole barrier, a harder search from another seed moved that by a mean 0.04 eV (3%), and lowered no highest saddle by over 0.05 eV, but in two it found only a barrier 0.3 or 0.5 eV (5 or 48%) higher. Of eight with a partial or stray path, it lowered one by 1.05 eV (75% of those barriers' mean). Of 11 with no barrier, it gave a saddle in one. ", "Energies are electronic ones, extrapolated to no smearing, with no zero-point, thermal or entropy terms and no spin–orbit coupling. They hold for this slab and coverage, and the slab's size wasn't varied for this case.", "A lower adsorbed form may still lie nearby. ", "A surface that earlier steps prepared may not be in its lowest form. "], "reacting_bonds": {"mechanism_searched": "The reacting Si atom gains F, and the O atom from which it parts gains H. The proton goes by way of H₂O, which takes it and gives up one of its own.", "site_and_mechanism": "by a relay", "bonds_to_form": ["Si64–F129", "O131–H130", "O83–H132"], "bonds_to_break": ["F129–H130", "O131–H132", "Si64–O83"]}, "outcome": "Two saddles were found on the path. The step's largest rise is from the adsorbed complex to the products apart.", "values": [{"quantity": "barrier", "definition": "The energy of saddle 2 less that of the adsorbed complex. It's the path's largest rise from a minimum to a later saddle. The path itself starts 0.08 eV above the latter, and no barrier between those two was calculated.", "eV": {"r²SCAN+rVV10": 0.59, "CCSD(T) on a cluster": 0.7, "HSE06-D3(BJ)": 0.69, "rev-vdW-DF2": 0.6, "RPBE": 0.83, "ωB97M-V on a cluster": 0.63}, "agreement": "The slab's 3 methods with dispersion span 0.10 eV, or 17% of r²SCAN+rVV10's value.", "zero_point_term_to_add_eV": {"r²SCAN+rVV10": 0.01}}, {"quantity": "saddle's energy from the gas", "definition": "The energy of saddle 2 less that of the reactants apart. It's negative where the saddle lies below the gas's level.", "eV": {"r²SCAN+rVV10": -0.33, "CCSD(T) on a cluster": -0.01, "HSE06-D3(BJ)": -0.11, "rev-vdW-DF2": -0.22, "RPBE": 0.54, "ωB97M-V on a cluster": -0.13}, "agreement": "The slab's 3 methods with dispersion agree on the sign, and span 0.22 eV, or 67% of r²SCAN+rVV10's value. RPBE, without dispersion, has the opposite sign to r²SCAN+rVV10.", "zero_point_term_to_add_eV": {"r²SCAN+rVV10": 0.18}}, {"quantity": "reverse barrier", "definition": "The energy of saddle 2 less that of the path's end. It's the largest such rise on the way back from the path's end.", "eV": {"r²SCAN+rVV10": 0.09, "CCSD(T) on a cluster": 0.15, "HSE06-D3(BJ)": 0.11, "rev-vdW-DF2": 0.08, "RPBE": 0.22, "ωB97M-V on a cluster": 0.12}, "agreement": "The slab's 3 methods with dispersion span 0.03 eV.", "zero_point_term_to_add_eV": {"r²SCAN+rVV10": 0.0}}, {"quantity": "largest rise", "definition": "Each method's own largest rise from one state to a later one, between the reactants and the products, among the states that it calculated. In r²SCAN+rVV10 it's from the adsorbed complex to the products apart. In r²SCAN+rVV10 its surface after the step lies 0.53 eV above the lowest product found, so a better way to the gas may need up to that much less.", "eV": {"r²SCAN+rVV10": 1.04, "CCSD(T) on a cluster": 0.99, "HSE06-D3(BJ)": 1.07, "rev-vdW-DF2": 0.99, "RPBE": 0.83, "ωB97M-V on a cluster": 0.98}, "agreement": "The slab's 3 methods with dispersion span 0.08 eV, or 8% of r²SCAN+rVV10's value.", "zero_point_term_to_add_eV": {"r²SCAN+rVV10": -0.09}}, {"quantity": "adsorption energy", "definition": "The energy of the adsorbed complex less that of the reactants apart. It's negative where the gas binds, before it reacts. Only places near the reacting sites were searched.", "eV": {"r²SCAN+rVV10": -0.92, "CCSD(T) on a cluster": -0.71, "HSE06-D3(BJ)": -0.8, "rev-vdW-DF2": -0.81, "RPBE": -0.29, "ωB97M-V on a cluster": -0.77}, "agreement": "The slab's 3 methods with dispersion agree on the sign, and span 0.12 eV, or 13% of r²SCAN+rVV10's value. RPBE, without dispersion, has the same sign as r²SCAN+rVV10.", "zero_point_term_to_add_eV": {"r²SCAN+rVV10": 0.17}}, {"quantity": "reaction energy", "definition": "The energy of the products apart less that of the reactants apart. It's negative where the step releases energy. The surface after was relaxed from this path's end, and may not be in its lowest form.", "eV": {"r²SCAN+rVV10": 0.12, "CCSD(T) on a cluster": 0.28, "HSE06-D3(BJ)": 0.27, "rev-vdW-DF2": 0.18, "RPBE": 0.44, "ωB97M-V on a cluster": 0.21}, "agreement": "The slab's 3 methods with dispersion agree on the sign, and span 0.15 eV, or 125% of r²SCAN+rVV10's value. RPBE, without dispersion, has the same sign as r²SCAN+rVV10.", "zero_point_term_to_add_eV": {"r²SCAN+rVV10": 0.08}}, {"quantity": "reaction energy to the lowest product found", "definition": "The same equation's energy, to the lowest product of a separate search over sites and conformers, which a learned potential proposed and DFT relaxed. No path to that product was calculated. This case's series take this value. Its route or site: by a relay. In it Si64 is bonded to F129, F127, O83 and O120; O71 is bonded to H132 and Si86; F129 is bonded to Si64; H132 is bonded to O71.", "eV": {"r²SCAN+rVV10": -0.41, "HSE06-D3(BJ)": -0.3, "rev-vdW-DF2": -0.34, "RPBE": -0.07}, "agreement": "The slab's 3 methods with dispersion agree on the sign, and span 0.11 eV, or 27% of r²SCAN+rVV10's value. RPBE, without dispersion, has the same sign as r²SCAN+rVV10."}, {"quantity": "reaction energy before anything leaves", "definition": "The energy of the path's end less that of the reactants apart.", "eV": {"r²SCAN+rVV10": -0.42, "CCSD(T) on a cluster": -0.16, "HSE06-D3(BJ)": -0.21, "rev-vdW-DF2": -0.3, "RPBE": 0.32, "ωB97M-V on a cluster": -0.26}, "agreement": "The slab's 3 methods with dispersion agree on the sign, and span 0.21 eV, or 50% of r²SCAN+rVV10's value. RPBE, without dispersion, has the opposite sign to r²SCAN+rVV10.", "zero_point_term_to_add_eV": {"r²SCAN+rVV10": 0.18}}, {"quantity": "desorption energy of what leaves", "definition": "The energy of the products apart less that of the path's end. It includes the surface's relaxation afterwards, and no barrier to it was searched for. In r²SCAN+rVV10 its surface after the step lies 0.53 eV above the lowest product found, so a better way to the gas may need up to that much less.", "eV": {"r²SCAN+rVV10": 0.54, "CCSD(T) on a cluster": 0.44, "HSE06-D3(BJ)": 0.48, "rev-vdW-DF2": 0.48, "RPBE": 0.12, "ωB97M-V on a cluster": 0.47}, "agreement": "The slab's 3 methods with dispersion agree on the sign, and span 0.06 eV, or 11% of r²SCAN+rVV10's value. RPBE, without dispersion, has the same sign as r²SCAN+rVV10.", "zero_point_term_to_add_eV": {"r²SCAN+rVV10": -0.1}}], "rate_constants": {"about": "log₁₀ of rates in s⁻¹ over one saddle at one site, by harmonic transition-state theory. Each takes its method's energies, and r²SCAN+rVV10's quantum vibrations of the atoms that the zero-point terms cover, with those under 50 cm⁻¹ raised to that. The spread is that of the methods with dispersion. It isn't the whole error, since tunnelling, other paths, anharmonic motion and the other atoms' entropy are left out. None is given where a barrier is too low for the theory, or from a molecule that the method binds by under 3kT. They haven't been checked against measurements, and aren't rates of growth or etching.", "tables": [{"of": "From the adsorbed complex over saddle 2. The molecule can desorb instead, so this doesn't rank gases by how readily they react. The products lie above this saddle, so the whole step can be far slower.", "rates": [{"celsius": 25, "log10_per_second": {"r²SCAN+rVV10": 1.5, "CCSD(T) on a cluster": -0.5, "HSE06-D3(BJ)": -0.3, "rev-vdW-DF2": 1.3, "RPBE": -2.6, "ωB97M-V on a cluster": 0.7}, "spread_in_decades": 2.0}, {"celsius": 250, "log10_per_second": {"r²SCAN+rVV10": 5.6, "CCSD(T) on a cluster": 4.5, "HSE06-D3(BJ)": 4.6, "rev-vdW-DF2": 5.5, "RPBE": null, "ωB97M-V on a cluster": 5.1}, "spread_in_decades": 1.1}, {"celsius": 600, "log10_per_second": {"r²SCAN+rVV10": 7.7, "CCSD(T) on a cluster": 7.1, "HSE06-D3(BJ)": 7.1, "rev-vdW-DF2": 7.7, "RPBE": null, "ωB97M-V on a cluster": 7.5}, "spread_in_decades": 0.6}]}, {"of": "Backwards from the path's end over saddle 2. The molecule can desorb instead, so this doesn't rank gases by how readily they react.", "rates": [{"celsius": 25, "log10_per_second": {"r²SCAN+rVV10": 10.2, "CCSD(T) on a cluster": 9.2, "HSE06-D3(BJ)": 9.9, "rev-vdW-DF2": 10.4, "RPBE": null, "ωB97M-V on a cluster": 9.7}, "spread_in_decades": 1.2}, {"celsius": 250, "log10_per_second": {"r²SCAN+rVV10": 10.7, "CCSD(T) on a cluster": 10.1, "HSE06-D3(BJ)": 10.6, "rev-vdW-DF2": 10.8, "RPBE": null, "ωB97M-V on a cluster": 10.4}, "spread_in_decades": 0.7}, {"celsius": 600, "log10_per_second": {"r²SCAN+rVV10": 10.9, "CCSD(T) on a cluster": 10.6, "HSE06-D3(BJ)": 10.9, "rev-vdW-DF2": 11.0, "RPBE": null, "ωB97M-V on a cluster": 10.8}, "spread_in_decades": 0.4}]}]}, "states": {"about": "All of these are r²SCAN+rVV10's, unless a key names another method. An atom's number is its place in the cell, and a bonded neighbour is any atom within about 1.3 times the sum of the covalent radii, which at a saddle can be a mere contact. Energies count from the surface before the step, with any arriving gas far away. An imaginary wavenumber is from DFT's curvature along a direction that the optimiser's model gave, so its size is roughly a lower limit. Stiff vibrations are the harmonic ones above 1300 cm⁻¹, of the atoms around the reacting bonds alone. A slab's gap and edges are those of the whole thin slab at its k-points, surface states and underside included, so they aren't the material's own. Where a molecule has no bound empty level, its LUMO is a state of its box. The dipole is the whole cell's, and is positive where its positive end is on top. Bader's charges are from VASP's smooth valence density, in basins that critic2 found, and in tests lay up to 0.23 e from those of our DFT code (about 6% of Si's, and 10% of H's). ", "in_order": [{"state": "the surface before the step", "is": "a minimum", "lengths_Å": {"Si64–O83": 1.6}, "bonded_neighbours_Å": {"Si64": "F127 1.57, O83 1.60, O71 1.60, O120 1.61", "O83": "Si64 1.60, Si90 1.60"}, "bader_charges_e": {"Si64": 3.27, "O83": -1.62}, "gap_eV": {"r²SCAN+rVV10": 6.24, "HSE06-D3(BJ)": 7.43}, "band_edges_from_the_vacuum_eV": {"r²SCAN+rVV10": {"highest_filled": -8.63, "lowest_empty": -2.39}, "HSE06-D3(BJ)": {"highest_filled": -9.56, "lowest_empty": -2.13}}, "dipole_e_Å": -0.46, "angles_deg": {"Si64–O83–Si90": 137}}, {"state": "the first arriving gas", "is": "a molecule of HF", "lengths_Å": {"F129–H130": 0.92}, "stiff_vibrations_per_cm": [4055], "bonded_neighbours_Å": {"F129": "H130 0.92", "H130": "F129 0.92"}, "bader_charges_e": {"F129": -0.77, "H130": 0.77}, "homo_lumo_gap_eV": {"r²SCAN+rVV10": 9.72, "HSE06-D3(BJ)": 10.73}}, {"state": "the second arriving gas", "is": "a molecule of H₂O", "lengths_Å": {"O131–H132": 0.96}, "stiff_vibrations_per_cm": [1629, 3778, 3882], "bonded_neighbours_Å": {"O131": "H132 0.96, H133 0.96", "H132": "O131 0.96"}, "bader_charges_e": {"O131": -1.25, "H132": 0.62}, "homo_lumo_gap_eV": {"r²SCAN+rVV10": 7.19, "HSE06-D3(BJ)": 7.95}}, {"state": "the adsorbed complex", "is": "a minimum off the path, the lowest that was found with the gas whole, which may lie at another site", "energy_eV": -0.92, "lengths_Å": {"O131–H130": 1.59, "F129–H130": 0.96, "O131–H132": 0.97, "F129–Si68": 2.93, "H132–O82": 2.09}, "stiff_vibrations_per_cm": [1622, 3263, 3702, 3805], "bonded_neighbours_Å": {"Si68": "O75 1.60, O80 1.61, O124 1.61, O59 1.64", "O82": "Si70 1.62, Si89 1.62", "F129": "H130 0.96", "H130": "F129 0.96", "O131": "H133 0.96, H132 0.97", "H132": "O131 0.97"}, "bader_charges_e": {"Si68": 3.24, "O82": -1.62, "F129": -0.83, "H130": 0.78, "O131": -1.29, "H132": 0.66, "sum over the atoms from the gas": -0.01}, "gap_eV": {"r²SCAN+rVV10": 6.17, "HSE06-D3(BJ)": 7.44}, "dipole_e_Å": -0.68}, {"state": "the path's start", "is": "a minimum", "energy_eV": -0.83, "lengths_Å": {"Si64–F129": 3.45, "O131–H130": 1.61, "O83–H132": 2.99, "F129–H130": 0.96, "O131–H132": 0.96, "Si64–O83": 1.61}}, {"state": "saddle 1", "is": "a saddle", "energy_eV": -0.57, "lengths_Å": {"Si64–F129": 1.77, "O131–H130": 1.04, "O83–H132": 1.59, "F129–H130": 1.43, "O131–H132": 1.02, "Si64–O83": 1.68}, "angles_deg": {"H130–F129–Si64": 120, "O83–Si64–F129": 88, "F129–H130–O131": 149, "H132–O131–H130": 93, "O131–H132–O83": 149, "Si64–O83–H132": 116}, "stiff_vibrations_per_cm": [1369, 1550, 1729, 2563, 2946, 3482], "bonded_neighbours_Å": {"Si64": "F127 1.60, F129 1.77, O71 1.65, O83 1.68, O120 1.73", "O83": "Si90 1.63, Si64 1.68", "F129": "Si64 1.77", "H130": "O131 1.04", "O131": "H133 0.98, H132 1.02, H130 1.04", "H132": "O131 1.02"}, "bader_charges_e": {"Si64": 3.28, "O83": -1.6, "F129": -0.83, "H130": 0.72, "O131": -1.32, "H132": 0.7}, "gap_eV": {"r²SCAN+rVV10": 6.1, "HSE06-D3(BJ)": 7.3}, "dipole_e_Å": -0.23}, {"state": "intermediate 1", "is": "a minimum", "energy_eV": -0.58, "lengths_Å": {"Si64–F129": 1.71, "O131–H130": 0.99, "O83–H132": 1.39, "F129–H130": 1.74, "O131–H132": 1.08, "Si64–O83": 1.71}}, {"state": "saddle 2", "is": "a saddle", "energy_eV": -0.33, "lengths_Å": {"Si64–F129": 1.63, "O131–H130": 0.97, "O83–H132": 1.05, "F129–H130": 2.1, "O131–H132": 1.47, "Si64–O83": 1.91}, "angles_deg": {"H130–F129–Si64": 130, "O83–Si64–F129": 80, "F129–H130–O131": 111, "H132–O131–H130": 102, "O131–H132–O83": 178, "Si64–O83–H132": 108}, "stiff_vibrations_per_cm": [1518, 1588, 2274, 3721, 3811], "bonded_neighbours_Å": {"Si64": "F127 1.61, F129 1.63, O71 1.62, O120 1.68, O83 1.91", "O83": "H132 1.05, Si90 1.65, Si64 1.91", "F129": "Si64 1.63", "H130": "O131 0.97", "O131": "H130 0.97, H133 0.97", "H132": "O83 1.05"}, "bader_charges_e": {"Si64": 3.28, "O83": -1.54, "F129": -0.84, "H130": 0.67, "O131": -1.26, "H132": 0.69}, "gap_eV": {"r²SCAN+rVV10": 5.99, "HSE06-D3(BJ)": 7.19}, "dipole_e_Å": -0.32}, {"state": "the path's end", "is": "a minimum", "energy_eV": -0.42, "lengths_Å": {"Si64–F129": 1.58, "O131–H130": 0.96, "O83–H132": 1.0, "F129–H130": 2.28, "O131–H132": 1.66, "Si64–O83": 2.51}, "stiff_vibrations_per_cm": [1622, 3101, 3743, 3839], "bonded_neighbours_Å": {"Si64": "F129 1.58, F127 1.58, O71 1.60, O120 1.63", "O83": "H132 1.00, Si90 1.60", "F129": "Si64 1.58", "H130": "O131 0.96", "O131": "H130 0.96, H133 0.96", "H132": "O83 1.00"}, "bader_charges_e": {"Si64": 3.27, "O83": -1.49, "F129": -0.84, "H130": 0.65, "O131": -1.26, "H132": 0.68}, "gap_eV": {"r²SCAN+rVV10": 6.13, "HSE06-D3(BJ)": 7.33}, "dipole_e_Å": -0.22}, {"state": "the surface after the step", "is": "a minimum", "lengths_Å": {"Si64–F129": 1.57, "O83–H132": 0.96, "Si64–O83": 2.63}, "stiff_vibrations_per_cm": [3794], "bonded_neighbours_Å": {"Si64": "F129 1.57, F127 1.58, O71 1.60, O120 1.63", "O83": "H132 0.96, Si90 1.61", "F129": "Si64 1.57", "H132": "O83 0.96"}, "bader_charges_e": {"Si64": 3.27, "O83": -1.45, "F129": -0.83, "H132": 0.67}, "gap_eV": {"r²SCAN+rVV10": 6.17, "HSE06-D3(BJ)": 7.37}, "band_edges_from_the_vacuum_eV": {"r²SCAN+rVV10": {"highest_filled": -8.54, "lowest_empty": -2.36}, "HSE06-D3(BJ)": {"highest_filled": -9.47, "lowest_empty": -2.1}}, "dipole_e_Å": -0.42}, {"state": "the leaving gas", "is": "a molecule of H₂O", "lengths_Å": {"O131–H130": 0.96}, "stiff_vibrations_per_cm": [1636, 3780, 3884], "bonded_neighbours_Å": {"H130": "O131 0.96", "O131": "H130 0.96, H133 0.96"}, "bader_charges_e": {"H130": 0.61, "O131": -1.23}, "homo_lumo_gap_eV": {"r²SCAN+rVV10": 7.19, "HSE06-D3(BJ)": 7.96}}]}, "structures": {"about": "Positions in Å of the reacting groups and the atoms that hold them, with the vacuum along +z. The minima and saddles are r²SCAN+rVV10's. The slab is periodic in its plane, so two bonded atoms may be printed a cell apart.", "the path's start": "Si64 -1.22 3.50 14.57; O71 -0.28 4.63 13.93; O83 -2.77 3.78 14.23; Si90 -3.92 3.06 13.37; O120 -0.81 2.06 13.98; F127 -1.08 3.45 16.13; F129 -0.64 6.37 16.40; H130 -1.59 6.27 16.46; O131 -3.17 5.99 16.40; H132 -3.36 5.14 16.82; H133 -3.44 5.88 15.48", "saddle 1": "Si64 -1.03 3.57 14.81; O71 -0.34 4.54 13.68; O83 -2.71 3.54 14.70; Si90 -3.68 2.95 13.54; O120 -0.91 2.18 13.80; F127 -0.25 2.86 16.01; F129 -1.20 4.96 15.90; H130 -2.47 5.60 16.03; O131 -3.51 5.56 15.98; H132 -3.50 4.63 15.55; H133 -3.83 6.14 15.26", "saddle 2": "Si64 -0.88 3.47 14.98; O71 -0.29 4.67 14.05; O83 -2.69 3.71 14.41; Si90 -3.80 3.01 13.42; O120 -0.88 2.15 13.94; F127 0.38 2.94 15.84; F129 -1.52 4.08 16.35; H130 -3.03 5.51 16.62; O131 -3.75 5.37 15.99; H132 -3.15 4.40 15.06; H133 -3.87 6.20 15.50", "the path's end": "Si64 -0.55 3.44 15.11; O71 -0.25 4.73 14.21; O83 -2.78 3.97 14.08; Si90 -3.92 3.12 13.32; O120 -0.69 2.14 14.14; F127 0.73 3.25 16.02; F129 -1.64 3.53 16.25; H130 -2.97 5.31 16.79; O131 -3.54 5.56 16.06; H132 -3.12 4.56 14.81; H133 -3.23 6.43 15.77"}, "notes_on_the_results": {"doubts": ["Its highest filled level lies at its back."]}, "run_times": ["search for the lowest product with the learned potential PET-MAD and D3(BJ), 3 runs (128 to 133 atoms): 300 to 548 s each on 16 vCPUs (AMD EPYC, Intel Xeon).", "relaxations with the learned potential PET-MAD and D3(BJ), 2 runs (128 atoms): 49 to 344 s each on 8 vCPUs (AMD EPYC).", "search for the step's paths with the learned potential PET-MAD and D3(BJ) (133 atoms): 4,842 s on 16 vCPUs (Intel Xeon).", "starts for a second search with the learned potential PET-MAD and D3(BJ) (133 atoms): 584 s on 8 vCPUs (AMD EPYC).", "searches for saddles and their ends with a learned potential, and not DFT (133 atoms): 72 s on one shared H100.", "single points on a second search's paths with the learned potential PET-MAD and D3(BJ) (133 atoms): 190 s on 4 vCPUs (AMD EPYC).", "first guesses at the step's saddles with the learned potential PET-MAD and D3(BJ) (130 atoms): 462 s on 16 vCPUs (AMD EPYC).", "relaxations with a learned potential, and not DFT (130 atoms): 24 s on one shared H100.", "checks of the proposed structures with the learned potential PET-MAD and D3(BJ) (130 atoms): 18 s on 8 vCPUs (Intel Xeon).", "search for adsorbed complexes with the learned potential PET-MAD and D3(BJ), 2 runs (133 atoms): 567 to 973 s each on 16 vCPUs (Intel Xeon).", "single points of a molecule or a capped cluster in HSE06-D3(BJ), ωB97M-V, r²SCAN+rVV10, in a triple-zeta basis, in PySCF, 9 runs (2 to 16 atoms): 8 to 91 s each on 8 vCPUs (AMD EPYC, Intel Xeon).", "CCSD(T) of a molecule or a capped cluster in a triple-zeta basis, with MP2 in a quadruple-zeta one, in PySCF, 4 runs (2 to 11 atoms): 6 to 82 s each on 8 vCPUs (AMD EPYC, Intel Xeon).", "CCSD(T) of a molecule or a capped cluster in a triple-zeta basis, with MP2 in a quadruple-zeta one, in PySCF, 5 runs (13 to 16 atoms): 152 to 695 s each on 16 vCPUs (Intel Xeon)."]}